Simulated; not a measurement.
{"formula": "Co2TeO3", "space_group": "C2/c", "property": "relaxed structure and formation energy", "method": {"name": "r²SCAN+U (U = 2.3 eV on Co)", "program": "dft", "known_error": "On oxides and halides with a U in our tests, it missed measured formation enthalpies by 0.03 eV per atom and volumes by 1% on average. Its competing phases and elements may have used any of our builds. Put on one zero, their energies agreed within 0.13 meV per atom in nine of ten, but about one magnetic run in fifty ended in another state."}, "notes": ["DFT took every step of the relaxation. No distortion of lower symmetry was looked for, except any that an order of spins or orbitals brings, so the crystal may be unstable against one.", "The values with spin–orbit coupling rest on a further run, with no atom moved and the spins started along c. All the others leave it out.", "The hull is built from a list of measured and predicted phases of these elements, in the same method. Most of those were relaxed by a learned potential and then loosely by DFT, which in a few left the potential's cell as it was.", "The energies of the metals with a U, and of O₂, F₂ and Cl₂, each have a shift that is fitted to measured formation enthalpies.", "A label such as O1 counts that element's sites, in the structure's order.", "The formation energy is relative to Co's fitted energy, trigonal Te and O₂'s fitted energy.", "Our list of phases has no other structure of this formula, so none was compared.", "Its gap is called direct or indirect in the zone of the magnetic cell, which is twice as large as the crystal's primitive cell and folds its bands.", "In our tests on oxides, the gap in r²SCAN with a U missed measured ones by 0.5 eV on average, and was about as often too wide as too narrow.", "r²SCAN+U can choose the wrong magnetic order, or give one to a crystal that really has none."], "caution": "Some of these results are doubtful; see the notes after them.", "values": {"formation_energy_eV_per_atom": -0.888, "energy_above_hull_meV_per_atom": 250, "band_gap_eV": 0.68, "gap_is_direct": false, "least_direct_gap_eV": 0.85, "density_g_per_cm3": 5.79, "volume_Å3_per_atom": 14.04, "magnetic_order": "antiferromagnetic", "kind_of_order_is_decided_in_this_method": true, "net_moment_μB_per_formula_unit": 0.0, "formation_energy_with_spin_orbit_eV_per_atom": -0.886, "band_gap_with_spin_orbit_eV": 0.69, "dimensions_of_bonding": 3, "is_polar": false, "nearest_neighbours_Å": {"Co–O": 1.94, "Te–O": 1.99}, "neighbours": {"Co": "4 O (2 at 1.94, 1 at 2.05 and 1 at 2.08 Å) [CoO₄, with angles of 80 to 146°]", "Te": "3 O (1 at 1.99 and 2 at 2.18 Å)", "O1": "2 Co at 1.94 Å and 1 Te at 1.99 Å", "O2": "3 Co (1 at 1.94, 1 at 2.05 and 1 at 2.08 Å) and 1 Te at 2.18 Å"}, "shortest_distances_of_other_pairs_Å": {"Co–Co": 2.84}, "lowest_mixture_of_other_formulas": [{"formula": "CoO", "space_group": "P6_3mc", "share_of_atoms": 0.556, "formation_energy_eV_per_atom": -1.233, "structure_is_from": "the Materials Project"}, {"formula": "Co2Te3O8", "space_group": "C2/c", "share_of_atoms": 0.361, "formation_energy_eV_per_atom": -1.256, "structure_is_from": "the Materials Project"}, {"formula": "Te", "share_of_atoms": 0.083}], "energy_above_that_mixture_meV_per_atom": 250}, "structure": {"cell": {"a": 10.802, "b": 5.544, "c": 6.579, "beta": 121.24}, "sites": [["Co", "8f", 0.1817, 0.1299, 0.2776], ["Te", "4e", 0, 0.5805, 0.25], ["O", "4e", 0, 0.2216, 0.25], ["O", "8f", 0.2251, 0.4896, 0.3792]], "relaxed_in": "r²SCAN+U (U = 2.3 eV on Co)", "before_relaxation": {"source": "a calculated one from the Alexandria database", "space_group": "C2/c", "cell": {"a": 10.452, "b": 5.889, "c": 6.588, "beta": 112.28}, "sites": [["Co", "8f", 0.1904, 0.1105, 0.3074], ["Te", "4e", 0, 0.5425, 0.25], ["O", "4e", 0, 0.199, 0.25], ["O", "8f", 0.2214, 0.4602, 0.3661]]}}, "notes_on_the_results": {"notes": ["Through its 4 O, Co shares edges with 1 Co and 1 Te, and corners with 5 Co (Co–O–Co 108 to 150°) and 2 Te. Through its 3 O, Te shares edges with 2 Co, and corners with 4 Co.", "Started from a learned potential's guess instead, DFT relaxes the crystal into another form, which isn't clearly lower.", "The CoO in the mixture lies 4 meV per atom below its usual form, which is in space group Fm-3m (COD 1533087).", "Occupations of the d shells' natural orbitals, out of 1 for each spin, with U = 2.3 eV on Co: Co, majority 1.00 × 2, 0.99 × 2, 0.98 and minority 0.99 × 2, 0.17, 0.09, 0.08.", "The electrons with a U may settle in several states, and this is the lowest that a search found in this cell."]}, "run_times": {"relaxation_and_ground_state": ["The learned potential PET-OMat, first guess at the structure, which DFT may not use (12 atoms): 10 s on 4 vCPUs (AMD EPYC).", "r²SCAN+U single point, 16 runs: from 12 s (24 atoms, 18 k-points, spin-polarised, light settings) to 27 s (12 atoms, 100 k-points, spin-polarised, light settings) on 4 vCPUs (AMD EPYC), summing to 4.8 min.", "r²SCAN+U single point, 28 runs (spin-polarised): from 9 s (12 atoms, 180 k-points, light settings) to 33 s (12 atoms, 576 k-points) on 16 vCPUs (AMD EPYC), summing to 7.9 min.", "r²SCAN+U search for the lowest filling of the orbitals, 4 runs (spin-polarised, light settings): from 22 s (24 atoms, 8 k-points) to 78 s (12 atoms, 18 k-points) on 4 vCPUs (AMD EPYC), summing to 3.5 min.", "r²SCAN+U relaxation, 7 runs (spin-polarised): from 14 s (12 atoms, 100 k-points, 2 steps) to 62 s (12 atoms, 192 k-points, 11 steps) on 16 vCPUs (AMD EPYC), summing to 3.7 min.", "r²SCAN+U single point with band energies, 4 runs (24 atoms, spin-polarised): from 13 s (36 k-points, bands at 15 k-points) to 56 s (120 k-points, bands at 127 k-points) on 16 vCPUs (AMD EPYC), summing to 2.1 min.", "r²SCAN+U+SOC single point with band energies (24 atoms, 36 k-points, bands at 15 k-points): 4.0 min on 16 vCPUs (AMD EPYC).", "Together these used 5.3 vCPU-hours."]}}